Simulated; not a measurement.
{"step": "TiCpCl3* → TiCpCl2* + Cl*", "covered_by": "Al*, 24 in the cell, or 17.5 a nm²", "abbreviations": {"Cp": "cyclopentadienyl, C5H5"}, "face": "γ-TiAl(110)", "about": "Part of a network of reactions for the thermal atomic layer deposition of TiAl on itself. The slab was cut from the crystal at rev-vdW-DF2's lattice (a = 2.808, c = 4.064 Å), and is 8.4 Å thick, with its lowest 57% of atoms held and Al outermost. Its indices are those of the usual four-atom cell, whose a is √2 times that one. In rev-vdW-DF2 it had the lowest surface energy, by only 1 to 3%, of 8 endings of 5 low-index faces that aren't polar, each in its smallest cell, at chemical potentials midway between those of the film's equilibria with its two neighbouring solids. In rev-vdW-DF2's tests of this slab with Cl, CO and an adatom, a finer k-mesh than the energies' moved an energy of adsorption by up to 0.02 eV (1.3%), a wider cell (where the site was the same) by 0.02 eV (1.4%), and more held layers by 0.09 eV (6.0%), where the percentages are of those energies' mean size. The film is taken to be this form of the crystal, though it may grow in another, or be amorphous. The clean slab has no moment in rev-vdW-DF2, but r²SCAN+rVV10 has a magnetic state that is 5 meV an atom lower, which isn't used.", "method": "Plane-wave PAW DFT in our DFT code. rev-vdW-DF2 made the structures and vibrations, from starts that learned potentials proposed, and r²SCAN+rVV10, optB88-vdW and RPBE are single points on those structures. optB88-vdW is close kin to rev-vdW-DF2, so their agreement shows little. RPBE has no dispersion, so it binds large fragments too weakly, to the slab and to each other. A star marks what is adsorbed. Energies are electronic, with no zero-point energy unless they say so. PET-MAD ran with D3 dispersion. The slab is Al48Ti36, with its lowest 48 atoms held, in a cell of 1.37 nm² by 30 Å, with a dipole correction. Its k-mesh is 2×2 shifted for structures and 3×3 for energies, which are extrapolated from a Gaussian smearing of 0.2 eV. Each energy had a search for lower electronic states. rev-vdW-DF2's also tested for a magnet, and the other methods have spin only where it found one. In a bond or a structure the slab's atoms are marked (s) and the layer's (l), and z is from the slab's highest atom under the layer alone. Atoms count as bonded within 1.22 times the sum of their covalent radii plus 0.1 Å, and hollows of different stacking aren't told apart. Wavenumbers are with the slab held still, so by the reduced mass the stretch of a bond to one of its atoms is too low, by up to about half where that atom is much the lighter. The layer is held still too, so the stretch of a heavy atom's bond to one of its light atoms can be several times too low. The layer serves as the surface. Its atoms stay near their places in the lowest arrangement found in which all touch the slab, and none of the slab's moves by over about 1.8 Å. Each energy is taken against that layer alone. Whatever the equation names is added to the whole layer. Whether such a layer would form, or last at a process's temperature, isn't tested here. Each reactant and product is at its lowest found, in a cell of its own with the whole layer.", "the_layer_alone_in_rev-vdW-DF2": {"copies_by_their_bonds": {"Al to 4 Al and 1 Ti": 12, "Al to 1 Al": 12}, "contacts_of_bonding_length_between_copies": {"Al–Al": 72}}, "search": "The learned potential PET-MAD began 18 scans and 40 guesses with the bonds half made, and refined the lowest. DFT tried 3 of its lowest paths, and a lower one may exist. Moves between sites are taken to be faster than the step.", "known_errors": ["Against 15 barriers of small molecules on Ru, Rh, Ir and NiAl, derived from measurements (three are those of functionals that match molecular beams, one of them RPBE), the mean absolute error was 0.41 eV (46% of the mean size) in rev-vdW-DF2, 0.50 (55%) in r²SCAN+rVV10, 0.35 (39%) in optB88-vdW and 0.16 (18%) in RPBE. On average rev-vdW-DF2 put the 7 from the gas 0.56 eV (77%) too low, the 5 splittings on the surface 0.29 eV (31%) too low and the 3 recombinations 0.28 eV (22%) too high. In rev-vdW-DF2, 29 differences between them of over 0.2 eV (0.87 on average) were 58% off, and 86% had the right sign. So rev-vdW-DF2 missed our pass mark (0.2 eV and 25%, with differences under 50% off and 85% right in sign). RPBE met it. Trends between faces are barely tested. No measured case had a halogen, a precursor or a large ligand, or was on Mo or a silicide.", "In all 26 whole reactions that were checked against tabulated enthalpies (of metal halides, carbonyls and RuO₄), all four methods put the way from the gaseous precursor to the film too far uphill, by a mean 1.6 to 1.9 eV a molecule (47% to 57% of the mean size). Their spread doesn't show this error, and how it's shared among the steps is unknown.", "That check is of clean faces. Among spectators only two values were checked, water's binding among O on Ru and CO's barrier to burning among O on Rh (with 0.44 of a layer, against the measured 0.5), and the mean absolute error was 0.18 eV (20% of the mean size) in rev-vdW-DF2, 0.33 (37%) in r²SCAN+rVV10, 0.18 (21%) in optB88-vdW and 0.27 (30%) in RPBE. These are too few for a pass.", "A lower arrangement may exist. A fragment that is no step's reactant has seldom had such a start.", "Of 161 random states and tops on covered faces, a search twice as long from another seed found one lower by over 0.1 eV for 29 (18%), by 1.12 eV at most, and only a higher one for 25. It found one for 1 of the 2 that had none.", "In 14 random cases with no spin in the narrower cells, VASP's r²SCAN+rVV10 gave the saddles' heights over their two ends within 0.008 eV of this program's on average (1.0% of their mean size), and 0.04 eV at worst."], "outcome": "The top is a saddle that was converged on DFT's forces, with a negative curvature along its mode. DFT relaxations from its two sides gave the structures before and after it. Those could stop at 0.05 eV/Å, so either may be a shelf and no true minimum.", "top_above_the_reactants_eV": {"covered": {"rev-vdW-DF2": 0.05, "r²SCAN+rVV10": 0.06, "optB88-vdW": 0.07, "RPBE": 0.12, "range": "0.07 eV, of values near zero (0.02 eV without RPBE)"}}, "top_above_the_free_molecule_eV": {"covered": {"rev-vdW-DF2": -1.17, "r²SCAN+rVV10": -1.23, "optB88-vdW": -1.26, "RPBE": 0.17, "range": "1.43 eV, 149% of their mean size (0.09 eV without RPBE)", "signs": "differ, but only by RPBE's"}}, "rates": {"about": "By transition-state theory, at kT/h over the highest in free energy of the top and the two sides, with no tunnelling, diffusion or count of equivalent paths. Where two fragments meet, a constant is per site, and is to be multiplied by both coverages. The adsorbate's atoms vibrate harmonically on a rigid slab, with imaginary modes and those under 50 cm⁻¹ raised to that, which understates the entropy of what is loosely bound. They leave out the layer's own vibrations and the entropy of its arrangements. The products apart have no energy here, so no rise to them is counted.", "°C": [200, 300, 400], "forward": {"rev-vdW-DF2_zero_point_change_to_the_top_eV": -0.01, "rev-vdW-DF2_prefactor_over_the_top_at_300_°C_per_s": "2.8e+12", "log10_rate_constant_per_s": {"rev-vdW-DF2": [12.0, 12.1, 12.2], "r²SCAN+rVV10": [11.9, 12.0, 12.1], "optB88-vdW": [11.8, 12.0, 12.0], "RPBE": [11.3, 11.5, 11.6], "range": [0.7, 0.6, 0.6], "range_without_RPBE": [0.2, 0.1, 0.2]}}, "from_the_gas": {"about": "Of an ideal gas that is trapped at every collision, and then either leaves or takes this step, on 15 sites a nm².", "collisions_per_site_and_s_at_10_Pa": [5500.0, 5000.0, 4600.0], "log10_chance_per_collision": {"rev-vdW-DF2": [0.0, 0.0, 0.0], "r²SCAN+rVV10": [0.0, 0.0, 0.0], "optB88-vdW": [0.0, 0.0, 0.0], "RPBE": [-7.7, -7.2, -6.8], "range": [7.7, 7.2, 6.8], "range_without_RPBE": [0.0, 0.0, 0.0]}}}, "in_rev-vdW-DF2": {"apart": {"TiCpCl3*": "Ti to 1 Al; Cl to 1 Al (×3)"}, "along_the_path": {"before": {"eV_against_the_top_on_the_structures_mesh": -0.06, "parting_Ti1–Cl14_Å": 2.54, "bonded": "Ti to 1 Al; Cl to 1 Al (×3)"}, "top": {"eV_against_the_top_on_the_structures_mesh": 0.0, "parting_Ti1–Cl14_Å": 2.77, "bonded": "Ti to 2 Al; Cl to 1 Al (×2); Cl to 2 Al"}, "after": {"eV_against_the_top_on_the_structures_mesh": -0.61, "parting_Ti1–Cl14_Å": 4.55, "bonded": "Ti to 2 Al; Cl to 1 Al (×3)"}}, "at_the_top": {"bonds_to_the_slab_Å": {"Ti1–Al(l)": [2.81, 2.98], "Cl12–Al(l)": [2.3], "Cl13–Al(l)": [2.35], "Cl14–Al(l)": [2.32, 2.78]}, "own_bonds_Å": {"Ti1–C2": 2.33, "Ti1–C4": 2.3, "C2–C4": 1.42, "Ti1–C6": 2.36, "C4–C6": 1.43, "Ti1–C8": 2.43, "C6–C8": 1.42, "Ti1–C10": 2.4, "C2–C10": 1.42, "C8–C10": 1.42, "Ti1–Cl12": 2.55, "Ti1–Cl13": 2.53, "Ti1–Cl14": 2.77}, "bader_charge_e": -1.44, "bader_charges_e": {"Ti1": 1.38, "C2": -0.14, "C4": -0.15, "C6": -0.14, "C8": -0.14, "C10": -0.12, "Cl12": -0.8, "Cl13": -0.8, "Cl14": -0.84}, "work_function_eV": {"the_layer_alone": 4.44, "with_it": 4.05}, "moment_of_the_cell_μB": 0.87, "wavenumbers_cm-1": "52i 47 50 57 60 74 121 139 144 166 176 196 219 225 245 300 317 362 590 591 788 807 813 825 827 882 899 998 1012 1052 1056 1122 1248 1358 1364 1419 1429 3125 3134 3143 3150 3157", "structure_Å": "Ti1 0.00 0.00 5.10; C2 0.02 0.67 7.33; H3 -0.93 0.67 7.86; C4 0.89 -0.44 7.18; H5 0.75 -1.43 7.59; C6 1.99 -0.02 6.37; H7 2.83 -0.63 6.06; C8 1.79 1.35 6.03; H9 2.48 1.98 5.47; C10 0.57 1.77 6.62; H11 0.12 2.75 6.51; Cl12 -1.98 1.60 4.98; Cl13 -1.99 -1.56 5.16; Cl14 1.15 -2.49 4.74; Al(l) 1.28 -1.30 2.75; Al(l) 1.13 1.45 2.98; Al(l) -2.76 1.41 2.83; Al(l) -2.71 -1.61 2.93; Al(l) 1.20 -4.42 2.73"}}, "notes": ["TiCpCl3* is bound differently on the clean face (Cl to 1 Al (×2)), so the two faces' values are of unlike states.", "The clean face's top is no saddle.", "The two faces' tops are bound in unlike ways, so their difference includes a change of path."], "doubts": ["Some of these results are doubtful; see the notes after them."], "notes_on_the_results": {"doubts": ["TiCpCl3* has a moment, but r²SCAN+rVV10 would make the whole slab a magnet. So that method ran without spin, and its energy includes rev-vdW-DF2's change with spin, of -0.07 eV.", "In rev-vdW-DF2 2 of 5 starts of TiCpCl3* didn't stay as they were. The lowest of those became TiCpCl2* + Cl*, 0.55 eV below the given state, which may be short-lived.", "TiCpCl3* on the clean face has a moment, but r²SCAN+rVV10 would make the whole slab a magnet. So that method ran without spin, and its energy includes rev-vdW-DF2's change with spin, of -0.10 eV.", "TiCpCl3* on the clean face has a moment in RPBE that differs from rev-vdW-DF2's by over 2 μB, so that energy may include the slab's own magnetism.", "The top has a moment, but r²SCAN+rVV10 would make the whole slab a magnet. So that method ran without spin, and its energy includes rev-vdW-DF2's change with spin, of -0.06 eV.", "The clean face's top has a moment, but r²SCAN+rVV10 would make the whole slab a magnet. So that method ran without spin, and its energy includes rev-vdW-DF2's change with spin, of -0.16 eV.", "The clean face's top has a moment in RPBE that differs from rev-vdW-DF2's by over 2 μB, so that energy may include the slab's own magnetism."]}, "run_times": ["a search for a fragment's layers with the learned potential PET-MAD (114 atoms): 3,559 s on 16 vCPUs (AMD EPYC).", "anneals by molecular dynamics, and relaxations with a learned potential, and not DFT (108 atoms): 106 s on one shared H100.", "relaxations with a learned potential, and not DFT (108 atoms): 1 s on one shared H100.", "rev-vdW-DF2 relaxation of a slab in our DFT code, 2 runs (108 atoms): 40 to 84 s each on 16 vCPUs (AMD EPYC, Intel Xeon).", "rev-vdW-DF2 single point on a slab in our DFT code, with a search for lower electronic states, 4 runs (108 to 122 atoms): 25 to 504 s each on 16 vCPUs (AMD EPYC, Intel Xeon).", "a search for a fragment's poses with the learned potential PET-MAD (122 atoms): 2,998 s on 16 vCPUs (Intel Xeon).", "a search for a step's saddles with the learned potential PET-MAD (122 atoms): 1,260 s on 16 vCPUs (Intel Xeon).", "rev-vdW-DF2 search for a saddle and its ends in our DFT code, with the learned potential PET-MAD choosing the steps (122 atoms): 2,833 s on 16 vCPUs (Intel Xeon).", "r²SCAN+rVV10 single point on a slab in our DFT code, with a search for lower electronic states, 2 runs (108 to 122 atoms): 377 to 521 s each on 16 vCPUs (Intel Xeon).", "optB88-vdW single point on a slab in our DFT code, with a search for lower electronic states (108 atoms): 95 s on 16 vCPUs (Intel Xeon).", "RPBE single point on a slab in our DFT code, with a search for lower electronic states (108 atoms): 35 s on 16 vCPUs (AMD EPYC).", "rev-vdW-DF2 single point on a slab in our DFT code, with a search for lower electronic states (122 atoms): 431 s on 32 vCPUs (Intel Xeon).", "optB88-vdW single point on a slab in our DFT code, with a search for lower electronic states (122 atoms): 153 s on 32 vCPUs (AMD EPYC).", "RPBE single point on a slab in our DFT code, with a search for lower electronic states (122 atoms): 323 s on 32 vCPUs (Intel Xeon).", "rev-vdW-DF2 force constants of an adsorbate by finite differences in our DFT code, 3 runs (122 atoms): 854 to 2,173 s each on 16 vCPUs (AMD EPYC, Intel Xeon)."]}